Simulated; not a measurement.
{"formula": "PdCu2Ga8", "space_group": "C2/m", "property": "electric field gradients and quadrupole couplings", "method": {"name": "r²SCAN", "program": "our DFT code", "known_error": "In our tests on 74 crystals, 83 quadrupole couplings of various elements lay typically 10% from the measured ones, and within 25% four times in five, though small ones can be far off."}, "notes": ["The gradients are for atoms at rest. Vzz is the tensor's principal value of largest size. A coupling is the size of eQVzz/h, for the isotope's tabulated quadrupole moment Q (Stone, IAEA, INDC(NDS)-0833, 2021). A site's number counts its element's sites in the structure's order.", "The gradient at Pd is what is left of large parts that cancel. In our repeats of gradients over 0.3 × 10²¹ V/m² that passed our other checks, our DFT code's and VASP's sizes differed by over a quarter at 3 of 36 sites of Pd and 12 of 55 of Pt."], "caution": "Some of these results are doubtful; see the notes after them.", "structure": {"cell": {"a": 17.792, "b": 3.873, "c": 5.337, "beta": 104.36}, "sites": [["Pd", "2a", 0, 0, 0], ["Cu", "4i", 0.323, 0, 0.3055], ["Ga", "4i", 0.1055, 0, 0.4218], ["Ga", "4i", 0.1468, 0, 0.9629], ["Ga", "4i", 0.2779, 0, 0.7196], ["Ga", "4i", 0.4648, 0, 0.262]], "relaxed_in": "r²SCAN", "starting_structure": "a calculated one from the Alexandria database"}, "values": {"sites": {"Pd": {"Vzz_1e21_V_per_m2": 1.23, "asymmetry": 0.17, "isotope": "105Pd", "quadrupole_coupling_size_MHz": 19.6, "highest_NQR_line_MHz": 5.85}, "Cu": {"Vzz_1e21_V_per_m2": 1.01, "asymmetry": 0.75, "Vzz_axis": "at 69° to its shortest bond (to Ga)", "isotope": "63Cu", "quadrupole_coupling_size_MHz": 5.35, "highest_NQR_line_MHz": 2.91}, "Ga1": {"Vzz_1e21_V_per_m2": -6.61, "asymmetry": 0.82, "isotope": "69Ga", "quadrupole_coupling_size_MHz": 27.3, "highest_NQR_line_MHz": 15.1}, "Ga2": {"Vzz_1e21_V_per_m2": -2.43, "asymmetry": 0.92, "isotope": "69Ga", "quadrupole_coupling_size_MHz": 10.0, "highest_NQR_line_MHz": 5.68}, "Ga3": {"Vzz_1e21_V_per_m2": 3.22, "asymmetry": 0.29, "isotope": "69Ga", "quadrupole_coupling_size_MHz": 13.3, "highest_NQR_line_MHz": 6.75}, "Ga4": {"Vzz_1e21_V_per_m2": -3.37, "asymmetry": 0.85, "isotope": "69Ga", "quadrupole_coupling_size_MHz": 13.9, "highest_NQR_line_MHz": 7.77}}}, "ground_state": {"method": "r²SCAN", "program": "our DFT code", "energy_above_hull_meV_per_atom": 98, "magnetic_order": "none"}, "notes_on_the_results": {"notes": ["At Cu, a coarser mesh of k-points changes the gradient by 9%.", "By Löwdin's projections, Cu's d orbitals hold 9.68 electrons, and dxy + dx²−y² − (dxz + dyz)/2 − dz² is −0.04, with z along the axis of Vzz. These counts move charge from anions to cations, so they compare only between sites with like neighbours, and to about 0.03 electron. A positive imbalance makes Vzz more positive, but uneven p orbitals, which aren't counted, often outweigh it.", "At Pd, Ga1, Ga2, Ga3 and Ga4, a coarser mesh of k-points may change the gradient by up to a quarter, or by 0.04 × 10²¹ V/m² where it is small.", "Where the asymmetry is near 1, Vzz's sign and axis say little."]}, "run_times": {"this_property": ["Our DFT code, r²SCAN single point with electric field gradients, 2 runs (11 atoms): 26 s (560 k-points) and 39 s (1,080 k-points) on 16 vCPUs (Intel Xeon).", "Our DFT code, r²SCAN single point (11 atoms, 560 k-points): 45 s on 16 vCPUs (Intel Xeon).", "Together these used 29 vCPU-minutes."]}}